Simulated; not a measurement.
{"formula": "C3H5KO4", "space_group": "P2_1/c", "property": "refractive index and optical absorption", "method": {"name": "r²SCAN+rVV10 by independent particles, moved to HSE06's gap, without excitons, local fields, phonons or spin–orbit coupling", "program": "dft", "known_error": "In our tests on 54 crystals with direct gaps over 1.2 eV, it missed the refractive index measured below the gap by 3% on average, while Abbe numbers were about a quarter too high, and absorption near the edge was often only half the measured."}, "notes": ["Local fields, which are strong in a molecule or a molecular ion, would lower the index most along its bonds, and can halve the birefringence, though they hardly changed a carbonate's.", "The onsets share the error of HSE06's gap. In our tests on 19 crystals other than halides to which it gave over 6 eV, HSE06 missed the measured gap, mostly an edge of absorption, by 0.65 eV on average, and was usually too narrow.", "Coordinates of k are in the reciprocal axes of the conventional cell.", "The remaining notes are on the crystal's structure and ground state.", "The gap in r²SCAN+rVV10 is typically 20 to 30% too narrow, by our tests."], "caution": "The crystal's structure or ground state is in some doubt; see the notes after the results.", "structure": {"cell": {"a": 4.683, "b": 10.43, "c": 10.642, "beta": 105.01}, "sites": [["K", "4e", 0.2084, 0.0076, 0.3542], ["H", "4e", 0.0549, 0.2315, 0.7767], ["H", "4e", 0.1814, 0.04, 0.9742], ["H", "4e", 0.2641, 0.7415, 0.0785], ["H", "4e", 0.376, 0.079, 0.856], ["H", "4e", 0.3699, 0.6461, 0.4156], ["C", "4e", 0.2538, 0.1187, 0.9223], ["C", "4e", 0.2847, 0.2311, 0.6072], ["C", "4e", 0.4591, 0.2057, 0.0209], ["O", "4e", 0.0033, 0.6836, 0.6512], ["O", "4e", 0.1657, 0.1919, 0.1704], ["O", "4e", 0.2693, 0.1114, 0.6097], ["O", "4e", 0.4075, 0.6987, 0.0397]], "relaxed_in": "r²SCAN+rVV10", "starting_structure": "a measured one from the Crystallography Open Database"}, "values": {"refractive_index_at_long_wavelengths": 1.56, "electronic_permittivity": 2.42, "refractive_index_at_589_nm": 1.57, "refractive_index_at_589_nm_by_polarisation": {"at 48° from a": 1.5, "at 33° from c": 1.59, "along b": 1.62}, "birefringence_at_long_wavelengths": 0.116, "birefringence_at_589_nm": 0.122, "abbe_number": 68, "onset_of_direct_absorption_at_1_per_μm_eV": 7.01, "onset_above_band_gap_eV": 0.07, "onset_of_direct_absorption_at_10_per_μm_eV": 7.35, "direct_absorption_at_589_nm_per_μm": 0, "efficiency_of_an_ideal_solar_cell_0.5_μm_thick_by_direct_absorption_percent": 0.0}, "ground_state": {"method": "r²SCAN+rVV10", "program": "dft", "energy_above_hull_meV_per_atom": 143, "magnetic_order": "none"}, "notes_on_the_results": {"notes": ["Every transition is moved up by 1.31 eV, which makes the least direct gap 6.99 eV, as in HSE06. The band gap in HSE06 is 6.94 eV, and without phonons nothing is absorbed between the two.", "The transition across r²SCAN+rVV10's least direct gap, at a point near k = (0.48, 0.3, −0.01), is weak: its Kane energy 2|p|²/m is 0.06 eV, as a mean over polarisations. That is summed over the 2 transitions within about 0.03 eV of the lowest. The first transition at that point whose mean Kane energy is 1 eV or more lies 0.86 eV higher.", "Some polarisation reaches 1 per μm at 6.99 eV, and at 7.09 eV all of them do, a spread of 0.10 eV. The first polarisation lies at 29° from c and the last at 45° from a, 89° apart.", "Up to 14 eV, the mean ε₂, smoothed, has peaks of 2.3 at 8.4 eV and 2.1 at 11.0 eV.", "The remaining notes are on the crystal's structure and ground state.", "Its volume ends 5% smaller than in the measured structure from which it began."]}, "run_times": {"this_property": ["HSE06 single point with band energies (52 atoms, 12 k-points, bands at 9 k-points): 48 s on 16 vCPUs (AMD EPYC).", "r²SCAN+rVV10 single point with independent-particle optics, 2 runs (52 atoms, 45 k-points): 25 s (1 k-point for the optics, 90 empty bands) and 5.1 min (131 empty bands) on 16 vCPUs (AMD EPYC).", "Together these used 1.7 vCPU-hours."]}}